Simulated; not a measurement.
{"material": "amorphous SiO₂/largely crystalline HfO₂ with an oxide layer of 75% Ti and 25% Y", "family": "dipole layers between amorphous silica and largely crystalline hafnia", "design": {"dopant": "Ti", "codopant": "Y", "share": 25}, "added_cations_1e14_per_cm2": {"Ti": 5.44, "Y": 1.81}, "method": "Learned potentials made this structure. NEP89 quenched the two films, and PET-MAD relaxed them, and then, with every mass set to 25 u, melted the middle of the stack at 5000 K, held it at 3200 K for 4.5 ps, cooled it to 1400 K in 9 ps and then to 100 K, and relaxed it. r²SCAN at 500 eV (PAW, Γ point, dipole correction) then relaxed it for up to 12 steps, towards 0.12 eV/Å. Atoms tagged 0 stayed where the potentials put them, and those tagged 2 moved as one body. The undoped stacks' and crystalline oxides' values were calculated beforehand in the DFT code, with the same PAW files. A threshold shift is the vacuum step of a blank, which is the same stack with a layer of HfO₂, less this stack's.", "check_against_measurements": "This method missed its check: for six elements, differences between mean shifts were 0.32 V off, where 0.25 was allowed and predicting no change gives 0.44. That supports a large change's direction, and not its size. The other quantities are unchecked. Measured with Ti alone, in other stacks: about +0.25 V for 1 nm of its oxide (Maeng et al., Applied Physics Letters 96, 082905, 2010). Measured with Y alone, in other stacks: −0.14 V for 0.1 nm of its oxide, and −0.22 V for 0.7 nm (Zheng et al., IEEE Transactions on Electron Devices, 2022).", "limits": "There is no silicon channel, gate metal or fixed charge, and the layer was put at the interface by hand. The potentials have no explicit long-range electrostatics. PET-MAD's energies favour large dipoles more than r²SCAN's do, so it probably exaggerates differences between layers. The slab's free faces can set its gap. The melt's height is fixed by an assumed volume for each oxide, which the added thickness mostly repeats.", "note": "This is one small glass. Its step scatters from glass to glass by 0.6 to 1.2 V, depending on the layer, so only the mean of many is a prediction. A state's shares are as the DFT code divides it among the atoms, and another division would give other shares.", "zero_of_the_shifts": "The blank only adds HfO₂ to HfO₂, which should shift nothing, yet its vacuum step lies 0.26 ± 0.05 V from that of the stack with no layer, for an unknown cause. So the zero of these shifts is unsure by about that much, and those from the blank were mostly more negative than the measured ones. This layer's mean shift is negative from the blank and positive from the stack with no layer, so the calculation doesn't show which way it moves a threshold.", "threshold_shift_of_all_cells_V": {"mean": -0.105, "standard_error": 0.063, "cells": 127, "mean_from_the_stack_with_no_layer": 0.158}, "r2SCAN": {"vacuum_step_hafnia_less_silica_eV": -1.081, "slab_gap_eV": 3.457, "highest_filled_state_shares": {"O": 0.95, "Si": 0.0, "Hf": 0.04, "Ti": 0.0, "Y": 0.0}, "lowest_empty_state_shares": {"O": 0.18, "Si": 0.0, "Hf": 0.02, "Ti": 0.8, "Y": 0.0}, "threshold_shift_V": -0.504, "largest_force_left_eV_per_angstrom": 0.083, "dopants": {"Ti": {"effective_coordination_number": 4.27, "oxygen_bond_angstrom": 1.864, "share_of_its_oxygens_on_Si": 0.23, "share_of_its_oxygens_on_Hf": 0.69}, "Y": {"effective_coordination_number": 5.82, "oxygen_bond_angstrom": 2.271, "share_of_its_oxygens_on_Si": 0.25, "share_of_its_oxygens_on_Hf": 0.58}}, "Si_O_Si_bridges": 44, "oxygens_on_one_Si": 8, "O_O_bonds": 0}, "structure_from_the_learned_potentials": {"cell_angstrom": [10.5, 10.5, 29.0], "elements": "O O Si O O O O Si O O O Si O O O Si O Si Si O O O O O O O Si O Si Si O O O Si O O Si O Si O Si O O O O Si O O Si O Si O O O O Si O O Si O O Si Si O O Si Si O Si Si O O O Hf O Hf O Hf Hf Hf Hf Hf O O O O O Hf O O O O O O O Hf O Hf O Hf O Hf O O Hf O Hf O Hf O O O Hf O O O O Hf O O O O O Hf O Hf Hf O O O Hf O Hf O O O O Hf O Hf O O O O O O O Ti O Ti O O Y O O O O Ti O O O Y Ti Ti O Ti O", "tags": "01110110011110011111010011011001010100000110011000001100011110110000110111122212122222121112121122212221112212111122212212121121121111112222212111111111111111111111111", "positions_angstrom": [[8.967, 6.445, 8.348], [10.056, 0.087, 13.054], [2.399, 2.926, 11.722], [5.061, 6.724, 9.956], [9.405, 0.626, 8.234], [8.956, 6.722, 12.784], [9.161, 4.98, 10.483], [9.169, 3.607, 6.479], [5.308, 5.463, 5.52], [7.705, 4.042, 12.837], [7.91, 9.035, 12.887], [7.799, 7.6, 12.14], [4.024, 8.296, 11.827], [7.286, 8.563, 8.112], [1.901, 3.538, 7.761], [0.776, 0.353, 12.035], [8.198, 0.135, 10.47], [2.039, 4.372, 9.144], [9.545, 10.345, 9.614], [2.774, 9.425, 9.798], [4.008, 9.13, 7.601], [3.62, 4.725, 9.285], [6.119, 5.39, 7.953], [0.86, 5.498, 9.021], [1.937, 9.748, 12.241], [7.589, 1.092, 12.854], [3.455, 10.267, 8.596], [8.906, 2.542, 11.123], [2.537, 8.639, 11.199], [6.698, 5.622, 6.401], [3.082, 10.198, 5.439], [0.307, 0.311, 10.491], [2.336, 0.606, 7.772], [8.487, 10.398, 13.48], [7.866, 4.524, 6.054], [1.526, 1.733, 12.348], [9.377, 0.523, 6.607], [7.292, 7.122, 6.045], [1.704, 3.716, 6.158], [3.676, 7.601, 5.305], [1.979, 0.696, 6.178], [1.595, 7.363, 11.26], [6.285, 7.05, 12.388], [3.804, 6.419, 7.485], [4.608, 0.813, 9.119], [3.738, 4.951, 13.578], [6.306, 1.967, 10.701], [8.884, 2.026, 6.155], [8.414, 7.812, 9.022], [9.402, 3.874, 8.064], [4.685, 5.792, 8.676], [0.396, 0.261, 6.03], [1.583, 3.653, 10.524], [2.774, 3.774, 13.041], [2.661, 4.949, 5.596], [9.754, 5.168, 8.969], [0.123, 4.007, 5.797], [10.364, 4.273, 12.688], [7.72, 1.466, 11.275], [4.075, 5.743, 12.217], [7.844, 7.642, 10.515], [7.172, 8.71, 6.478], [9.045, 4.014, 11.83], [3.747, 2.53, 10.938], [8.358, 9.813, 6.109], [4.127, 9.036, 5.984], [3.829, 6.07, 5.902], [2.122, 2.226, 5.602], [4.906, 6.956, 11.565], [4.807, 1.348, 10.694], [5.762, 9.239, 5.812], [9.698, 8.791, 9.207], [0.143, 7.012, 15.008], [5.74, 0.52, 19.504], [0.315, 9.641, 20.047], [3.922, 9.392, 22.16], [0.42, 5.511, 23.64], [2.169, 1.556, 23.263], [2.342, 0.206, 16.237], [7.418, 4.148, 22.17], [3.809, 8.426, 18.269], [2.17, 6.808, 23.268], [9.16, 5.559, 21.688], [7.422, 7.956, 23.695], [9.158, 0.308, 21.677], [0.42, 7.954, 23.691], [4.097, 9.645, 19.898], [0.42, 4.145, 22.165], [5.465, 1.961, 17.938], [7.788, 7.866, 16.07], [3.966, 1.772, 19.939], [5.673, 8.278, 21.879], [0.482, 9.516, 16.393], [2.169, 5.558, 21.685], [7.51, 6.9, 19.541], [0.41, 8.493, 18.337], [7.417, 2.703, 23.693], [7.419, 9.394, 22.16], [9.166, 3.032, 21.876], [9.23, 5.681, 19.522], [9.169, 8.278, 21.876], [0.419, 9.393, 22.162], [7.414, 0.261, 23.634], [0.438, 4.415, 19.972], [5.698, 0.742, 16.077], [9.386, 7.03, 17.757], [9.166, 1.558, 23.262], [5.668, 3.032, 21.879], [9.122, 0.585, 19.581], [5.671, 5.56, 21.686], [3.951, 4.38, 20.089], [7.38, 4.418, 20.018], [7.315, 3.197, 18.291], [2.129, 7.235, 17.527], [3.921, 0.258, 23.633], [2.171, 3.029, 21.873], [0.42, 2.702, 23.686], [7.47, 8.372, 18.057], [5.667, 0.309, 21.675], [3.92, 7.953, 23.69], [7.39, 9.659, 20.0], [2.17, 8.279, 21.876], [5.589, 7.509, 18.035], [5.671, 6.807, 23.273], [2.758, 9.528, 14.7], [5.668, 5.886, 19.552], [5.668, 1.554, 23.263], [0.405, 1.648, 19.535], [5.592, 4.422, 18.151], [0.412, 0.261, 23.633], [2.184, 0.724, 19.619], [8.951, 1.686, 17.703], [2.152, 5.653, 19.569], [6.56, 10.189, 17.685], [0.553, 4.938, 16.427], [9.195, 9.679, 18.064], [7.417, 5.512, 23.65], [9.169, 6.809, 23.272], [3.917, 2.701, 23.692], [3.92, 4.145, 22.167], [2.167, 0.306, 21.68], [2.543, 4.344, 18.072], [3.92, 5.511, 23.642], [3.792, 6.885, 19.685], [0.509, 6.923, 19.651], [7.391, 1.772, 19.753], [5.612, 9.993, 14.528], [8.958, 6.58, 15.895], [2.691, 5.835, 14.518], [1.552, 6.234, 15.934], [4.174, 10.009, 17.024], [8.979, 4.318, 18.058], [0.496, 3.137, 17.759], [3.874, 1.258, 15.105], [6.742, 2.525, 15.612], [2.074, 9.736, 18.244], [0.602, 1.51, 16.115], [6.876, 3.997, 14.482], [8.46, 0.086, 15.105], [4.577, 0.408, 11.993], [7.902, 5.158, 15.449], [0.524, 6.274, 12.786], [9.698, 0.366, 16.421], [4.07, 10.374, 13.74], [5.1, 4.514, 14.322], [3.972, 3.15, 18.594], [2.581, 1.839, 17.874]]}, "structure_after_r2SCAN": {"cell_angstrom": [10.5, 10.5, 29.0], "elements": "O O Si O O O O Si O O O Si O O O Si O Si Si O O O O O O O Si O Si Si O O O Si O O Si O Si O Si O O O O Si O O Si O Si O O O O Si O O Si O O Si Si O O Si Si O Si Si O O O Hf O Hf O Hf Hf Hf Hf Hf O O O O O Hf O O O O O O O Hf O Hf O Hf O Hf O O Hf O Hf O Hf O O O Hf O O O O Hf O O O O O Hf O Hf Hf O O O Hf O Hf O O O O Hf O Hf O O O O O O O Ti O Ti O O Y O O O O Ti O O O Y Ti Ti O Ti O", "tags": "01110110011110011111010011011001010100000110011000001100011110110000110111122212122222121112121122212221112212111122212212121121121111112222212111111111111111111111111", "positions_angstrom": [[8.967, 6.445, 8.348], [10.125, 0.268, 13.128], [2.461, 2.894, 11.699], [5.092, 6.803, 9.887], [9.405, 0.626, 8.234], [8.883, 6.651, 12.974], [9.291, 5.008, 10.537], [9.169, 3.607, 6.479], [5.308, 5.463, 5.52], [7.715, 3.965, 12.637], [8.255, 9.054, 12.629], [7.851, 7.585, 12.14], [3.994, 8.225, 11.842], [7.286, 8.563, 8.112], [1.901, 3.538, 7.761], [0.806, 0.317, 12.015], [8.124, 0.087, 10.362], [2.046, 4.373, 9.132], [9.529, 10.334, 9.596], [2.783, 9.444, 9.814], [4.008, 9.13, 7.601], [3.624, 4.735, 9.296], [6.119, 5.39, 7.953], [0.86, 5.498, 9.021], [1.722, 9.509, 12.174], [7.611, 1.101, 12.704], [3.455, 10.267, 8.596], [8.948, 2.485, 10.914], [2.522, 8.544, 11.136], [6.698, 5.622, 6.401], [3.082, 10.198, 5.439], [0.243, 0.342, 10.507], [2.336, 0.606, 7.772], [8.533, 10.438, 13.35], [7.866, 4.524, 6.054], [1.711, 1.606, 12.284], [9.377, 0.523, 6.607], [7.292, 7.122, 6.045], [1.704, 3.716, 6.158], [3.676, 7.601, 5.305], [1.979, 0.696, 6.178], [1.745, 7.167, 11.034], [6.297, 7.23, 12.371], [3.804, 6.419, 7.485], [4.608, 0.813, 9.119], [3.965, 4.837, 13.412], [6.354, 2.063, 10.556], [8.884, 2.026, 6.155], [8.414, 7.812, 9.022], [9.402, 3.874, 8.064], [4.685, 5.792, 8.676], [0.396, 0.261, 6.03], [1.622, 3.593, 10.493], [2.729, 3.877, 12.954], [2.661, 4.949, 5.596], [9.754, 5.168, 8.969], [0.123, 4.007, 5.797], [10.357, 4.072, 12.668], [7.72, 1.461, 11.117], [4.387, 5.559, 12.034], [7.954, 7.486, 10.528], [7.172, 8.71, 6.478], [9.081, 3.872, 11.746], [3.865, 2.538, 11.018], [8.358, 9.813, 6.109], [4.127, 9.036, 5.984], [3.829, 6.07, 5.902], [2.122, 2.226, 5.602], [4.966, 6.952, 11.502], [4.89, 1.373, 10.622], [5.762, 9.239, 5.812], [9.705, 8.778, 9.218], [0.47, 6.768, 14.509], [6.168, 0.288, 19.019], [0.757, 9.369, 19.512], [4.375, 9.128, 21.621], [0.873, 5.246, 23.101], [2.622, 1.291, 22.724], [2.773, -0.024, 15.807], [7.87, 3.884, 21.631], [4.242, 8.152, 17.771], [2.623, 6.543, 22.729], [9.613, 5.294, 21.149], [7.875, 7.691, 23.156], [9.611, 0.043, 21.138], [0.873, 7.689, 23.152], [4.511, 9.388, 19.388], [0.872, 3.88, 21.626], [5.856, 1.679, 17.458], [8.071, 7.895, 15.542], [4.391, 1.526, 19.458], [6.126, 8.013, 21.34], [0.848, 9.282, 15.864], [2.622, 5.293, 21.146], [7.964, 6.639, 19.047], [0.786, 8.238, 17.807], [7.87, 2.438, 23.154], [7.872, 9.13, 21.621], [9.619, 2.767, 21.337], [9.644, 5.406, 18.955], [9.622, 8.013, 21.337], [0.872, 9.128, 21.623], [7.867, -0.004, 23.095], [0.886, 4.157, 19.429], [6.203, 0.435, 15.686], [9.74, 6.834, 17.114], [9.618, 1.293, 22.723], [6.121, 2.767, 21.34], [9.571, 0.352, 19.066], [6.124, 5.295, 21.148], [4.422, 4.137, 19.565], [7.814, 4.166, 19.458], [7.755, 2.938, 17.681], [2.512, 6.957, 17.135], [4.374, -0.006, 23.094], [2.624, 2.764, 21.334], [0.873, 2.437, 23.147], [7.908, 8.131, 17.618], [6.12, 0.044, 21.136], [4.373, 7.688, 23.152], [7.854, 9.389, 19.496], [2.623, 8.014, 21.337], [6.038, 7.251, 17.549], [6.124, 6.542, 22.734], [3.164, 9.196, 14.361], [6.113, 5.612, 19.018], [6.12, 1.289, 22.724], [0.867, 1.376, 19.03], [6.014, 4.163, 17.604], [0.864, -0.004, 23.094], [2.637, 0.445, 19.1], [9.45, 1.442, 17.194], [2.571, 5.424, 19.035], [6.977, 9.933, 17.278], [1.132, 4.576, 15.846], [9.613, 9.469, 17.549], [7.869, 5.247, 23.111], [9.621, 6.544, 22.733], [4.369, 2.436, 23.154], [4.373, 3.88, 21.628], [2.62, 0.041, 21.141], [2.99, 4.072, 17.597], [4.372, 5.246, 23.103], [4.233, 6.628, 19.183], [0.868, 6.652, 19.1], [7.836, 1.518, 19.184], [6.07, 9.633, 14.156], [9.098, 6.576, 15.14], [3.264, 5.925, 14.383], [1.862, 6.068, 15.526], [4.645, 9.762, 16.587], [9.438, 4.04, 17.506], [0.957, 2.883, 17.258], [4.344, 0.945, 14.676], [7.223, 2.454, 15.482], [2.491, 9.46, 17.706], [1.052, 1.264, 15.619], [7.03, 3.872, 14.34], [8.426, 0.062, 14.962], [4.798, 0.246, 11.744], [7.968, 5.14, 15.221], [0.489, 6.077, 12.392], [10.116, 0.168, 15.91], [4.506, 9.997, 13.434], [5.224, 4.141, 14.128], [4.411, 2.898, 18.094], [3.03, 1.562, 17.372]]}, "run_times": ["melt and quench of 2 cells with the learned potential PET-MAD, 64 runs (167 atoms): 3,027 to 7,310 s each on 4 vCPUs (AMD EPYC, Intel Xeon).", "r²SCAN relaxation, 128 runs (167 atoms): 113 to 884 s each on 16 vCPUs (AMD EPYC, Intel Xeon).", "HSE06 single point, 4 runs (167 atoms): 478 to 940 s each on 16 vCPUs (AMD EPYC, Intel Xeon)."]}